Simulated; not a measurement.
{"formula": "Ag2FeSnS4", "space_group": "I-42m", "property": "barrier to an ion's migration", "of": {"ion": "Ag", "charge": 1, "mechanism": "vacancy", "path": "the easiest"}, "method": {"name": "r²SCAN in a supercell, on paths from nudged elastic bands in the learned potential PET-OMat", "program": "The DFT code, with UPET 0.3.1 and ASE 3.30 for the paths", "known_error": "For vacancies of singly charged cations in eleven crystals in our tests, plain r²SCAN missed measured barriers by 0.1 eV on average, and at worst by 0.3 eV; none of those tests was on a magnet."}, "notes": ["The barrier is the least energy, above the lowest form of one isolated vacancy, at which the hops that were found join into an endless path. The energy to make the vacancy, its binding to other defects, and zero-point motion are left out.", "The supercell has 64 atoms and repeats every 11.1 Å, with the crystal's lattice held. The vacancy is made by removing Ag⁺, against a uniform background charge, so no polaron goes with it.", "The potential's own figures and the size corrections come from structures that the learned potential PET-OMat relaxed and DFT didn't. The potential was trained on PBE, and has no notion of charge.", "Each energy has its own size correction, for the strain between the defect and its periodic copies, which the potential finds in a cell of 320 atoms.", "PET-OMat takes no spins as input, and learned mostly from parallel ones.", "The search follows a limited number of forms and hops, and can miss a lower path.", "Fixed settings of the search for hops, unless a run says otherwise: BFGS relaxes the defect's forms to 0.015 eV/Å or for 150 steps, whichever comes first. Each hop is first relaxed halfway along, in up to 5 of the roomiest ways past the atoms in between. Only hops that may bear on a barrier, and a few more, get a band, by one of those ways. Another way gets one only if its middle lies below that band's top, so a lower way can be missed. A band starts with 5 to 9 images between its ends, and has springs of 1 eV/Å² and the improved tangent. FIRE moves it to 0.3 eV/Å or for 25 steps, and then, with its top image climbing and looser limits for the others, to 0.04 eV/Å or for 80 steps. A band that passes a resting place is split there. A top image that hasn't settled is then moved on its own, by BFGS. A hop is given up if its ends relax to other places, if over 0.12 eV/Å is left on its top image, or if an atom jumps over 2.2 Å between images. In a larger cell BFGS relaxes each form and saddle to 0.01 eV/Å or for 110 steps, with a saddle kept from moving along its unstable mode, or along its band if none is found. It counts as lost there if its fastest atom's distance to one of its 4 nearest neighbours changes by over 0.3 Å. Any band still running 120 minutes into the search is stopped, and so is any relaxation at 180 minutes.", "Fixed settings of the denser bands in PET-OMat: up to 12 hops that still have no saddle, and may decide the easiest path or the barrier that was asked for, get such bands from two starts, and keep the lower. Those have 7 to 35 images between their ends, whatever number the run has set, and springs of 5 eV/Å². FIRE moves them whole for up to 250 steps, and only then do their top images climb, by BFGS. They are given up 220 minutes into the search, and in this potential the search's other two limits on time are 180 minutes longer than usual.", "Fixed settings of DFT's correction of a hop: it takes up to 10 quasi-Newton steps, which start from the potential's force constants and move no atom over 0.2 Å. They end once the next is predicted to change the energy by under 0.02 eV, or 0.06 after the last that is allowed, and that change is added. A saddle whose first forces reach 0.15 eV/Å (rms) is also tested by a step off it, if any step is left.", "The values leave out spin–orbit coupling.", "The remaining notes are on the crystal's structure and ground state.", "r²SCAN can choose the wrong magnetic order, or give one to a crystal that really has none."], "caution": "Some of these results are doubtful; see the notes after them.", "values": {"barrier_eV": 0.45, "path_crosses_the_crystal": "in the ab plane", "hops_calculated_in_DFT": [{"between": "two Ag sites", "length_Å": 3.92, "direction": "along ⟨110⟩", "saddle_above_the_lowest_form_eV": 0.45}], "neighbours_of_the_moving_ion": {"at_the_limiting_saddle": "3 S at 2.46 to 2.72 Å, 2 more S at 2.91 Å and 1 Fe at 2.97 Å", "nearest_other_atom_there": "Sn at 3.20 Å", "nearest_S_there_had_they_not_moved": "2.32 to 2.79 Å", "nearest_S_when_it_is_on_its_lattice_site": "4 at 2.54 Å"}, "size_correction_in_the_barrier_eV": -0.02, "by_the_learned_potential_alone": {"barrier_eV": 0.43, "energies_along_the_limiting_hop_without_size_correction_eV": [0.0, 0.11, 0.28, 0.42, 0.45, 0.42, 0.28, 0.11, 0.0], "limiting_hop_bows_by_Å": 0.8}}, "structure": {"cell": {"a": 5.542, "c": 11.906}, "sites": [["Ag", "4d", 0, 0.5, 0.25], ["Fe", "2a", 0, 0, 0], ["Sn", "2b", 0, 0, 0.5], ["S", "8i", 0.2407, 0.2407, 0.1139]], "relaxed_in": "r²SCAN", "starting_structure": "a calculated one from the Materials Project"}, "ground_state": {"method": "r²SCAN", "program": "dft", "energy_above_hull_meV_per_atom": 26, "magnetic_order": "antiferromagnetic"}, "notes_on_the_results": {"notes": ["For the vacancy, DFT's energy is that of a structure which the potential relaxed and DFT didn't, since DFT's forces on it were already small.", "The supercell's net moment is 0.0 μB with the vacancy at rest, and 0.0 at the saddle. Each was started from one pattern of spins, and other states of the spins or orbitals, which weren't searched, could shift the barrier.", "On the potential's vacancy and saddle, r²SCAN found forces of 0.05 eV/Å (rms). Relaxing the saddle in r²SCAN moved atoms by up to 0.04 Å. That took 1 step for the saddle.", "Of 3 candidate hops, the potential has a finished band for each. With no correction for the cell's size, it has the limiting hop's top at 0.45 eV. The lowest hops that this calculation left to the potential are one of 5.54 Å along a, with its top at 1.01 eV; one of 5.95 Å along c, at 1.20 eV.", "Joining hops into one network in all three directions takes 1.40 eV, by a calculation that rests partly on structures which only the potential relaxed. The search tries no hop longer than 6.3 Å, and the 1.40 eV hop is nearly that long, so it may have missed a lower path.", "In the supercell the potential has 0.45 eV for the saddle that limits its own easiest path, and on the same structures, with no atom moved, a second potential, MACE-MPA-0, has 0.44 eV.", "The remaining notes are on the crystal's structure and ground state.", "Without a U, the gap in r²SCAN of a compound with moments on an open d shell can be several times too narrow."]}, "run_times": {"this_property": ["The learned potential PET-OMat, relaxations and nudged elastic bands for a vacancy's hops, then single points of the smaller cell in MACE-MPA-0 (63 atoms, at least 3 paths, minima and saddles relaxed again with 319 atoms): 1.7 min on 16 vCPUs (AMD EPYC).", "The learned potential PET-OMat, finite-difference Hessian to precondition DFT's steps, 2 runs (63 atoms): 38 to 51 s each on 4 vCPUs (AMD EPYC).", "r²SCAN single point, 3 runs (63 atoms, 9 k-points, spin-polarised, charged cell): 93 s to 1.8 min each on 16 vCPUs (Intel Xeon), summing to 5.1 min.", "Together these used 1.9 vCPU-hours."]}}